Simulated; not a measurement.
{"formula": "ReIn2H5", "space_group": "I4mm", "property": "orbital make-up of the electronic states", "method": {"name": "r²SCAN+rVV10, with Löwdin's projections of the states", "program": "our DFT code", "known_error": "In our tests on 61 crystals, our DFT code and VASP agreed within 0.05 eV on a centre and 1 point on a share nine times in ten, but another choice of orbitals often changes a share by 10 to 60% of itself, and typically moves a centre by 0.1 eV, or by 0.3 for an early metal's d and 0.7 for a metal's p."}, "notes": ["Our DFT code projects the states on free atoms' orbitals, made orthogonal by Löwdin's method, and our own script averages over energy, so counts and shares are approximate.", "A shell's centre is the mean energy of the middle 80% of its filled states, over all its element's atoms, and its marks are the means around their 10% and 90% points. Its count includes its share of the bonds, so a formally empty shell has one too.", "Energies are from the valence-band top, and states are counted down to −12 eV, or −17 for In 5s and In 5p. A shell may have gaps between its marks, so its centre is a mean and needn't be a level. Weight in a distant band can pull a mark far out, and the centre too.", "The shares of the highest filled and the lowest empty state are means over any states that are degenerate with them. Those within 0.3 eV can differ, since a flatter band nearby can outweigh that state.", "The rest of the states lies in shells that aren't named, such as most elements' outer s, or in no orbital, as between the atoms. Most metals' empty p shells aren't projected on, so their neighbours' counts and shares take in part of that weight.", "These states are calculated without spin–orbit coupling, which would split In 5p and Re 5d.", "The remaining notes are on the crystal's structure and ground state.", "The gap in r²SCAN+rVV10 is typically 20 to 30% too narrow, by our tests."], "values": {"filled_shells": {"Re 5d": {"electrons_per_atom": 6.3, "centre_eV": -2.72, "lower_mark_eV": -4.3, "upper_mark_eV": -0.7}, "In 5s": {"electrons_per_atom": 1.3, "centre_eV": -4.17, "lower_mark_eV": -7.3, "upper_mark_eV": -2.4}, "In 5p": {"electrons_per_atom": 1.5, "centre_eV": -2.69, "lower_mark_eV": -6.9, "upper_mark_eV": -0.4}, "H 1s": {"electrons_per_atom": 1.0, "centre_eV": -4.22, "lower_mark_eV": -7.2, "upper_mark_eV": -2.2}}, "shares_within_0.3_eV_of_the_valence_band_top_percent": {"In 5p": 53, "Re 5d": 32, "H 1s": 11, "In 5s": 1, "the rest": 3}, "shares_within_0.3_eV_of_the_conduction_band_bottom_percent": {"In 5p": 61, "In 5s": 25, "Re 5d": 13, "H 1s": 1, "the rest": 1}, "shares_of_the_highest_filled_state_percent": {"In 5p": 57, "Re 5d": 28, "H 1s": 13, "the rest": 3}, "shares_of_the_lowest_empty_state_percent": {"In 5p": 62, "In 5s": 28, "Re 5d": 10, "the rest": 1}}, "structure": {"cell": {"a": 5.148, "c": 8.077}, "sites": [["Re", "2a", 0, 0, 0], ["In", "4b", 0, 0.5, 0.0861], ["H", "2a", 0, 0, 0.2066], ["H", "8c", 0.1899, 0.1899, 0.879]], "relaxed_in": "r²SCAN+rVV10", "starting_structure": "a calculated one from the Alexandria database"}, "ground_state": {"method": "r²SCAN+rVV10", "program": "our DFT code", "energy_above_hull_meV_per_atom": 45, "magnetic_order": "none"}, "run_times": {"this_property": ["Our DFT code, r²SCAN+rVV10 single point with density of states (8 atoms, 6×6×6 k-mesh, 14×14×14 k-mesh for the density of states): 19 s on 16 vCPUs (Intel Xeon)."]}}